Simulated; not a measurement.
{"material": "amorphous SiO₂/largely crystalline HfO₂ with an oxide layer of Eu", "family": "dipole layers between amorphous silica and largely crystalline hafnia", "design": {"dopant": "Eu", "codopant": null, "share": 50}, "added_cations_1e14_per_cm2": {"Eu": 7.26}, "method": "Learned potentials made this structure. NEP89 quenched the two films, and PET-MAD relaxed them, and then, with every mass set to 25 u, melted the middle of the stack at 5000 K, held it at 3200 K for 4.5 ps, cooled it to 1400 K in 9 ps and then to 100 K, and relaxed it. r²SCAN in VASP at 420 eV (PAW, Γ point, dipole correction) then relaxed it for up to 12 steps, towards 0.12 eV/Å. Atoms tagged 0 stayed where the potentials put them, and those tagged 2 moved as one body. A threshold shift is the vacuum step of a blank, which is the same stack with a layer of HfO₂, less this stack's. The learned potential is poor for open 4f shells, so it melted Y in place of Eu, and only the DFT relaxation tells the two apart. There Eu is trivalent, with its 4f electrons held in the core, so their levels are left out of the gap. Our DFT code has no PAW file of Eu, Gd or Yb with 4f in the core, so VASP calculated these cells. The undoped ones are our DFT code's.", "check_against_measurements": "This method missed its check: for six elements, differences between mean shifts were 0.32 V off, where 0.25 was allowed and predicting no change gives 0.44. That supports a large change's direction, and not its size. The other quantities are unchecked. No measured shift was compared for Eu.", "limits": "There is no silicon channel, gate metal or fixed charge, and the layer was put at the interface by hand. The potentials have no explicit long-range electrostatics. PET-MAD's energies favour large dipoles more than r²SCAN's do, so it probably exaggerates differences between layers. The slab's free faces can set its gap. The melt's height is fixed by an assumed volume for each oxide, which the added thickness mostly repeats.", "note": "This is one small glass. Its step scatters from glass to glass by 0.6 to 1.2 V, depending on the layer, so only the mean of many is a prediction. A state's shares are of its weight inside VASP's PAW spheres, and another division would give other shares.", "zero_of_the_shifts": "The blank only adds HfO₂ to HfO₂, which should shift nothing, yet its vacuum step lies 0.26 ± 0.05 V from that of the stack with no layer, for an unknown cause. So the zero of these shifts is unsure by about that much, and those from the blank were mostly more negative than the measured ones.", "threshold_shift_of_all_cells_V": {"mean": -0.406, "standard_error": 0.071, "cells": 128, "mean_from_the_stack_with_no_layer": -0.141}, "r2SCAN": {"vacuum_step_hafnia_less_silica_eV": -1.013, "slab_gap_eV": 4.423, "highest_filled_state_shares": {"O": 0.94, "Si": 0.0, "Hf": 0.05, "Eu": 0.0}, "lowest_empty_state_shares": {"O": 0.21, "Si": 0.03, "Hf": 0.14, "Eu": 0.62}, "threshold_shift_V": -0.915, "largest_force_left_eV_per_angstrom": 0.103, "dopants": {"Eu": {"effective_coordination_number": 4.97, "oxygen_bond_angstrom": 2.285, "share_of_its_oxygens_on_Si": 0.57, "share_of_its_oxygens_on_Hf": 0.53}}, "Si_O_Si_bridges": 39, "oxygens_on_one_Si": 18, "O_O_bonds": 0}, "structure_from_the_learned_potentials": {"cell_angstrom": [10.5, 10.5, 29.0], "elements": "O O O O Si O O Si Si Si O O Si O O O O Si Si O O O O O Si Si O Si O O O O O Si Si Si O Si Si Si Si O O O O O O Si O O O O O O O O O O Si Si Si O O Si O O Si O O O Si O O O O O Hf O O Hf O O O O Hf O O O O O O O Hf O Hf O Hf O O Hf O O Hf Hf Hf Hf O Hf Hf O O Hf O O Hf O O O O O O Hf Hf O Hf O O O O O Hf Hf Hf O O Hf O Hf O O Hf O O O Eu O O Eu O O O Eu O Eu Eu O O Eu O O O Eu O Eu", "tags": "10110100000110001001000101100101011111111000110110010101111011101001000121111222212212211111221112221112111221121212212121112112121222221221122211111111111111111111", "positions_angstrom": [[2.151, 6.031, 10.441], [8.428, 9.501, 7.32], [1.311, 2.434, 9.455], [6.529, 2.801, 15.274], [6.46, 1.243, 5.843], [6.249, 9.009, 11.769], [7.334, 5.438, 5.56], [0.918, 10.482, 6.357], [5.293, 10.36, 8.088], [8.407, 6.592, 6.018], [3.147, 2.494, 5.926], [9.42, 7.226, 16.074], [7.496, 8.099, 11.148], [2.041, 4.934, 5.896], [6.105, 4.55, 7.81], [6.341, 0.931, 7.436], [5.201, 0.145, 9.657], [0.314, 2.493, 8.17], [7.405, 8.448, 8.015], [3.121, 8.051, 9.12], [0.814, 1.424, 7.08], [8.409, 8.034, 5.188], [5.873, 8.886, 7.626], [4.61, 5.558, 9.674], [0.693, 5.272, 6.764], [5.778, 1.468, 10.416], [4.942, 1.483, 11.809], [3.574, 0.929, 5.971], [9.287, 2.164, 8.563], [5.284, 2.855, 9.71], [3.861, 0.274, 7.447], [0.686, 0.807, 15.674], [2.281, 0.068, 5.459], [1.707, 8.97, 8.97], [9.549, 5.994, 15.052], [7.797, 1.821, 14.89], [5.085, 8.609, 13.921], [0.784, 6.402, 9.604], [8.876, 1.975, 10.197], [4.766, 8.609, 12.325], [3.571, 0.806, 12.398], [7.872, 6.982, 7.51], [10.147, 10.115, 5.409], [5.003, 0.852, 5.173], [7.311, 6.548, 11.439], [0.637, 8.053, 9.823], [0.218, 3.897, 7.429], [3.58, 6.74, 10.12], [10.122, 0.985, 10.791], [9.927, 5.966, 5.993], [1.153, 6.205, 7.992], [0.048, 9.304, 17.077], [7.592, 0.254, 5.183], [10.081, 6.468, 13.524], [3.555, 4.084, 7.937], [7.386, 1.299, 10.349], [1.542, 8.905, 14.723], [3.586, 9.705, 12.039], [1.224, 1.174, 10.483], [6.264, 4.364, 6.178], [0.339, 9.72, 15.522], [1.848, 10.338, 9.814], [10.054, 5.773, 10.354], [4.898, 4.13, 8.85], [8.828, 3.299, 11.064], [6.743, 2.852, 5.728], [3.355, 4.049, 6.311], [9.178, 2.702, 14.84], [0.94, 9.397, 7.561], [4.732, 4.597, 5.623], [8.635, 9.6, 5.71], [7.616, 8.517, 9.602], [4.484, 9.425, 22.012], [3.754, 7.433, 16.398], [2.896, 5.731, 18.209], [5.462, 9.334, 18.194], [9.56, 4.252, 18.594], [7.253, 0.678, 23.771], [1.955, 9.423, 21.805], [0.713, 2.425, 23.394], [7.253, 7.681, 23.783], [8.363, 4.198, 20.216], [7.253, 4.174, 23.777], [4.81, 4.179, 23.82], [0.494, 2.822, 15.675], [4.81, 7.673, 23.822], [4.488, 2.427, 22.006], [8.367, 7.55, 20.09], [8.329, 0.787, 19.994], [5.835, 4.178, 19.999], [8.094, 2.892, 17.974], [3.587, 0.92, 13.98], [5.958, 2.426, 23.4], [9.732, 9.424, 22.014], [4.35, 4.141, 18.594], [0.23, 2.783, 17.673], [6.954, 2.421, 19.682], [4.811, 0.677, 23.822], [7.204, 5.934, 21.822], [5.957, 9.425, 23.403], [9.69, 9.479, 14.37], [3.07, 4.168, 20.192], [4.371, 0.644, 18.471], [0.708, 5.926, 23.396], [1.68, 2.388, 19.64], [1.708, 9.507, 19.689], [0.594, 0.657, 19.359], [3.37, 7.675, 22.291], [5.952, 5.926, 23.403], [0.564, 4.099, 19.963], [4.518, 4.43, 16.402], [8.617, 7.677, 22.305], [8.081, 5.34, 14.805], [7.203, 9.427, 21.818], [6.926, 5.98, 19.751], [4.487, 5.927, 22.003], [10.065, 4.179, 23.824], [7.99, 0.562, 15.928], [2.006, 7.678, 23.769], [5.543, 5.915, 18.168], [9.733, 5.929, 22.01], [1.594, 5.969, 19.719], [6.929, 9.375, 19.691], [3.064, 0.713, 20.163], [3.373, 4.176, 22.288], [0.526, 7.903, 19.511], [2.949, 9.453, 18.155], [1.96, 2.428, 21.805], [0.221, 5.879, 18.188], [2.006, 4.172, 23.762], [4.308, 7.666, 18.409], [3.375, 0.676, 22.288], [8.621, 4.177, 22.303], [10.066, 0.677, 23.823], [9.736, 2.429, 22.01], [0.712, 9.423, 23.395], [3.043, 7.616, 20.096], [8.623, 0.676, 22.3], [2.006, 0.673, 23.759], [8.162, 5.77, 18.047], [9.498, 7.637, 18.079], [1.957, 5.932, 21.81], [10.064, 7.674, 23.827], [7.208, 2.431, 21.816], [7.527, 9.6, 13.955], [8.693, 8.71, 12.086], [2.315, 3.452, 15.206], [4.287, 2.405, 15.483], [5.831, 0.66, 19.906], [8.223, 9.241, 18.175], [2.179, 1.424, 11.775], [9.273, 0.682, 17.87], [5.497, 2.464, 18.151], [8.821, 5.173, 11.978], [2.606, 5.556, 16.08], [0.213, 4.958, 15.59], [3.008, 2.468, 18.16], [3.604, 9.377, 15.41], [4.203, 7.318, 11.519], [5.787, 7.654, 19.985], [4.368, 0.558, 16.466], [6.821, 4.613, 16.468], [7.428, 1.082, 13.488], [0.19, 8.39, 12.779]]}, "structure_after_r2SCAN": {"cell_angstrom": [10.5, 10.5, 29.0], "elements": "O O O O Si O O Si Si Si O O Si O O O O Si Si O O O O O Si Si O Si O O O O O Si Si Si O Si Si Si Si O O O O O O Si O O O O O O O O O O Si Si Si O O Si O O Si O O O Si O O O O O Hf O O Hf O O O O Hf O O O O O O O Hf O Hf O Hf O O Hf O O Hf Hf Hf Hf O Hf Hf O O Hf O O Hf O O O O O O Hf Hf O Hf O O O O O Hf Hf Hf O O Hf O Hf O O Hf O O O Eu O O Eu O O O Eu O Eu Eu O O Eu O O O Eu O Eu", "tags": "10110100000110001001000101100101011111111000110110010101111011101001000121111222212212211111221112221112111221121212212121112112121222221221122211111111111111111111", "positions_angstrom": [[2.122, 6.01, 10.427], [8.428, 9.501, 7.32], [1.308, 2.438, 9.449], [6.622, 2.871, 14.923], [6.46, 1.243, 5.843], [6.204, 8.968, 11.636], [7.334, 5.438, 5.56], [0.918, 10.482, 6.357], [5.293, 10.36, 8.088], [8.407, 6.592, 6.018], [3.147, 2.494, 5.926], [9.375, 7.263, 15.835], [7.438, 8.014, 11.084], [2.041, 4.934, 5.896], [6.105, 4.55, 7.81], [6.341, 0.931, 7.436], [5.173, 0.151, 9.648], [0.314, 2.493, 8.17], [7.405, 8.448, 8.015], [3.118, 8.034, 9.111], [0.814, 1.424, 7.08], [8.409, 8.034, 5.188], [5.873, 8.886, 7.626], [4.596, 5.549, 9.668], [0.693, 5.272, 6.764], [5.774, 1.462, 10.409], [4.917, 1.483, 11.795], [3.574, 0.929, 5.971], [9.287, 2.164, 8.563], [5.287, 2.859, 9.712], [3.861, 0.274, 7.447], [0.759, 0.795, 15.48], [2.281, 0.068, 5.459], [1.717, 8.961, 8.956], [9.595, 6.022, 14.846], [7.864, 1.848, 14.565], [5.118, 8.599, 13.832], [0.76, 6.392, 9.594], [8.866, 1.928, 10.177], [4.753, 8.589, 12.256], [3.535, 0.774, 12.319], [7.872, 6.982, 7.51], [10.147, 10.115, 5.409], [5.003, 0.852, 5.173], [7.156, 6.468, 11.295], [0.652, 8.055, 9.832], [0.218, 3.897, 7.429], [3.554, 6.714, 10.113], [10.112, 0.923, 10.742], [9.927, 5.966, 5.993], [1.153, 6.205, 7.992], [0.114, 9.273, 16.851], [7.592, 0.254, 5.183], [10.305, 6.422, 13.398], [3.555, 4.084, 7.937], [7.371, 1.276, 10.296], [1.578, 8.826, 14.543], [3.576, 9.683, 11.945], [1.207, 1.158, 10.446], [6.264, 4.364, 6.178], [0.402, 9.706, 15.297], [1.856, 10.331, 9.788], [10.002, 5.806, 10.316], [4.898, 4.13, 8.85], [8.847, 3.24, 11.054], [6.743, 2.852, 5.728], [3.355, 4.049, 6.311], [9.266, 2.692, 14.485], [0.94, 9.397, 7.561], [4.732, 4.597, 5.623], [8.635, 9.6, 5.71], [7.658, 8.525, 9.581], [4.518, 9.446, 21.71], [3.868, 7.417, 16.216], [2.955, 5.758, 17.995], [5.503, 9.35, 17.954], [9.651, 4.292, 18.277], [7.286, 0.699, 23.47], [1.989, 9.444, 21.504], [0.746, 2.446, 23.092], [7.286, 7.702, 23.482], [8.445, 4.227, 19.912], [7.286, 4.195, 23.476], [4.843, 4.2, 23.519], [0.54, 2.813, 15.403], [4.843, 7.694, 23.521], [4.522, 2.448, 21.705], [8.431, 7.57, 19.805], [8.381, 0.814, 19.732], [5.907, 4.215, 19.723], [8.174, 2.94, 17.695], [3.483, 0.87, 13.894], [5.991, 2.447, 23.099], [9.765, 9.445, 21.713], [4.41, 4.174, 18.335], [0.328, 2.799, 17.411], [7.028, 2.475, 19.394], [4.844, 0.698, 23.521], [7.238, 5.955, 21.521], [5.99, 9.446, 23.102], [9.768, 9.527, 14.142], [3.132, 4.155, 19.913], [4.459, 0.7, 18.215], [0.741, 5.947, 23.095], [1.749, 2.429, 19.348], [1.786, 9.546, 19.396], [0.682, 0.689, 19.109], [3.403, 7.696, 21.99], [5.986, 5.947, 23.102], [0.636, 4.141, 19.647], [4.532, 4.502, 16.162], [8.65, 7.698, 22.004], [8.132, 5.422, 14.421], [7.236, 9.448, 21.517], [6.999, 5.997, 19.474], [4.52, 5.948, 21.702], [10.099, 4.2, 23.523], [8.029, 0.637, 15.668], [2.04, 7.7, 23.468], [5.603, 5.943, 17.928], [9.766, 5.95, 21.709], [1.628, 6.029, 19.452], [6.969, 9.404, 19.413], [3.131, 0.732, 19.874], [3.406, 4.198, 21.987], [0.59, 7.954, 19.255], [3.016, 9.502, 17.839], [1.993, 2.449, 21.504], [0.286, 5.954, 17.924], [2.04, 4.193, 23.461], [4.388, 7.67, 18.186], [3.408, 0.697, 21.987], [8.654, 4.198, 22.002], [10.1, 0.698, 23.522], [9.769, 2.45, 21.709], [0.745, 9.444, 23.094], [3.091, 7.667, 19.82], [8.657, 0.698, 21.999], [2.039, 0.694, 23.458], [8.235, 5.803, 17.785], [9.54, 7.676, 17.852], [1.99, 5.953, 21.508], [10.097, 7.695, 23.526], [7.242, 2.452, 21.515], [7.537, 9.539, 13.925], [8.644, 8.51, 12.061], [2.3, 3.512, 14.91], [4.354, 2.466, 15.214], [5.912, 0.705, 19.613], [8.246, 9.252, 17.898], [2.157, 1.422, 11.724], [9.351, 0.724, 17.611], [5.577, 2.526, 17.893], [8.727, 5.142, 11.982], [2.577, 5.637, 15.836], [0.083, 4.895, 15.527], [3.089, 2.489, 17.874], [3.617, 9.421, 15.335], [4.136, 7.269, 11.537], [5.861, 7.67, 19.724], [4.581, 0.628, 16.249], [6.869, 4.699, 16.173], [7.456, 1.023, 13.228], [0.274, 8.362, 12.522]]}, "run_times": ["melt and quench of 2 cells with the learned potential PET-MAD, 64 runs (164 atoms): 2,331 to 5,099 s each on 4 vCPUs (AMD EPYC, Intel Xeon).", "r²SCAN relaxation in VASP, 128 runs (164 atoms): 930 to 4,250 s each on 16 vCPUs (AMD EPYC, Intel Xeon).", "HSE06 single point in VASP, 4 runs (164 atoms): 1,273 to 1,551 s each on 16 vCPUs (AMD EPYC)."]}